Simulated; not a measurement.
{"formula": "K2AcNpS4", "space_group": "P2/m", "property": "magnetic ground state among collinear orders", "method": {"name": "r²SCAN+rVV10", "program": "dft", "known_error": "On compounds of Ce, Yb and the actinides in our tests, it told rightly whether a magnet has a net moment or is an antiferromagnet in 29 of 41, and gave moments to 30 of 43 that have no magnetic order."}, "notes": ["The moments are spins alone, and a site's is that within a sphere whose radius is about 0.4 of its atom's shortest bond.", "The values with spin–orbit coupling rest on a further run, with no atom moved and the spins started along c. All the others leave it out. A small change in an actinide's spin doesn't show that the coupling matters little.", "A partly filled 5f shell has several states in r²SCAN, and a calculation can end in one that is up to 0.1 eV per atom above the lowest, with another gap and another ranking of the magnetic orders.", "The moments on neptunium are the spins alone, without the orbital moment, which opposes the spin and is usually as large or larger. The real moments on neptunium, and their order, may be quite different, or they may vanish.", "r²SCAN puts the filled 5f levels of neptunium too high and the empty ones too low, so the real gap may be much wider than r²SCAN's.", "With spin–orbit coupling a gap in r²SCAN+rVV10 is usually too narrow, so it needn't be nearer the real one than the gap without."], "caution": "Some of these results are doubtful; see the notes after them.", "structure": {"cell": {"a": 7.426, "b": 4.277, "c": 7.694, "beta": 108.7}, "sites": [["K", "1a", 0, 0, 0], ["K", "1e", 0.5, 0.5, 0], ["Ac", "1f", 0, 0.5, 0.5], ["Np", "1g", 0.5, 0, 0.5], ["S", "2m", 0.2515, 0, 0.7164], ["S", "2n", 0.2743, 0.5, 0.2896]], "relaxed_in": "r²SCAN+rVV10", "starting_structure": "a calculated one from the Alexandria database"}, "values": {"magnetic_order": "antiferromagnetic", "kind_of_order_is_decided_in_this_method": false, "net_moment_μB_per_formula_unit": 0.0, "site_moments_μB": {"Np": [3.69, -3.69]}, "with_spin_orbit": {"sizes_of_spin_moments_μB": {"Np": 3.55}}, "without_it_on_the_same_k_points": {"sizes_of_spin_moments_μB": {"Np": 3.69}}, "list_of_orders": [{"order": "the ground state's order (spins opposed in none of the Np–Np pairs at 4.28 Å, all at 7.43 Å and all at 7.69 Å)", "energy_meV_per_magnetic_atom": -1.7}, {"order": "spins opposed in none of the Np–Np pairs at 4.28 Å, all at 7.43 Å and none at 7.69 Å", "energy_meV_per_magnetic_atom": -1.6}, {"order": "spins opposed in none of the Np–Np pairs at 4.28 Å, none at 7.43 Å and all at 7.69 Å", "energy_meV_per_magnetic_atom": -1.0}, {"order": "parallel spins", "energy_meV_per_magnetic_atom": 0}, {"order": "spins opposed in all of the Np–Np pairs at 4.28 Å, all at 7.43 Å and all at 7.69 Å", "energy_meV_per_magnetic_atom": 3.8}]}, "ground_state": {"method": "r²SCAN+rVV10", "program": "dft", "energy_above_hull_meV_per_atom": 11}, "notes_on_the_results": {"notes": ["By their coarse meshes of k-points, the list's energies can be several meV off.", "The magnetic order is undecided, since the lowest states are too close to rank with confidence. One of them has a net moment of 4.0 μB per formula unit, and the values are for another. Spins are parallel out to 4.28 Å, and opposed in all of the Np–Np pairs at 7.43 Å and in all at 7.69 Å. The spins form alternating (1 0 −1) layers, 6.1 Å apart.", "This is the lowest state found from nine collinear starts. The list's distances and energies, per Np, are from rougher runs with fewer k-points, on the structure relaxed from parallel spins. With the full k-points, and relaxed only where that promised a gain, this state lies 0.5 meV per Np below parallel spins. Relaxing this order promised next to no gain, so its structure is the one to which the parallel start relaxed. The gap depends on the order: in r²SCAN+rVV10 and on the same k-points, another state, with a net moment of 4.0 μB per formula unit, has a gap that is 0.11 eV narrower. The list leaves out further states, from +3.8 up."]}}